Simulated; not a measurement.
{"formula": "Ag2Pb3Br8", "space_group": "C2/m", "property": "relaxed structure and formation energy", "method": {"name": "r²SCAN+rVV10", "program": "dft"}, "notes": ["A learned potential took the relaxation's first steps, and DFT finished it. No distortion of lower symmetry was looked for, except any that an order of spins or orbitals brings, so the crystal may be unstable against one.", "The values with spin–orbit coupling rest on a further run, with no atom moved. All the others leave it out. In our tests on four compounds of Pb, formation energies lay 0.12 eV per atom below measured enthalpies on average without the coupling, and 0.03 below with it.", "The hull is built from a list of measured and predicted phases of these elements, in the same method. Most of those were relaxed by a learned potential and then loosely by DFT, which in a few left the potential's cell as it was.", "In our tests the cohesive energies of 22 transition metals missed by 0.4 eV per atom on average, and a compound carries its elements' errors in proportion.", "Without spin–orbit coupling, which lowers free atoms of Tl, Pb, Bi and Po, the cohesive energy is too high.", "A label such as Pb1 counts that element's sites, in the structure's order.", "The formation energy is relative to fcc Ag, fcc Pb and solid Br₂.", "Our list of phases has no other structure of this formula, so none was compared.", "r²SCAN+rVV10 puts Cu's and Ag's filled d levels too high, so such a compound's gap is typically 1 to 2 eV too narrow, and can close.", "With spin–orbit coupling a gap in r²SCAN+rVV10 is usually too narrow, so it needn't be nearer the real one than the gap without."], "structure": {"cell": {"a": 13.421, "b": 8.927, "c": 7.704, "beta": 112.59}, "sites": [["Ag", "4i", 0.3813, 0, 0.9217], ["Pb", "2a", 0, 0, 0], ["Pb", "4h", 0, 0.2542, 0.5], ["Br", "4i", 0.1352, 0, 0.7582], ["Br", "4i", 0.3674, 0, 0.2558], ["Br", "8j", 0.131, 0.2446, 0.2578]], "relaxed_in": "r²SCAN+rVV10", "before_relaxation": {"source": "a calculated one from the Alexandria database", "space_group": "C2/m", "cell": {"a": 14.207, "b": 8.994, "c": 7.769, "beta": 111.57}, "sites": [["Ag", "4i", 0.3815, 0, 0.9216], ["Pb", "2a", 0, 0, 0], ["Pb", "4h", 0, 0.2539, 0.5], ["Br", "4i", 0.1281, 0, 0.7536], ["Br", "4i", 0.3717, 0, 0.2578], ["Br", "8j", 0.1266, 0.2444, 0.2551]]}}, "values": {"formation_energy_eV_per_atom": -0.82, "energy_above_hull_meV_per_atom": 44, "cohesive_energy_eV_per_atom": 2.94, "band_gap_eV": 2.85, "gap_is_direct": false, "least_direct_gap_eV": 2.95, "density_g_per_cm3": 5.75, "volume_Å3_per_atom": 32.77, "magnetic_order": "none", "formation_energy_with_spin_orbit_eV_per_atom": -0.754, "band_gap_with_spin_orbit_eV": 2.39, "least_direct_gap_with_spin_orbit_eV": 2.47, "dimensions_of_bonding": 3, "is_polar": false, "nearest_neighbours_Å": {"Ag–Br": 2.64, "Pb–Br": 2.99}, "neighbours": {"Ag": "4 Br (2 at 2.64, 1 at 2.65 and 1 at 3.05 Å) and 1 Ag at 2.94 Å [AgBr₄, all to one side, with angles of 86, 87 and 120°]", "Pb1": "6 Br (4 at 3.02 and 2 at 3.06 Å) [PbBr₆ octahedron, angles 86 to 94°]", "Pb2": "6 Br (2 at 2.99, 2 at 3.02 and 2 at 3.10 Å) [PbBr₆ octahedron, angles 85 to 94°]", "Br1": "1 Ag at 3.05 Å and 3 Pb (1 at 3.06 and 2 at 3.10 Å)", "Br2": "1 Ag at 2.65 Å and 2 Pb at 2.99 Å", "Br3": "1 Ag at 2.64 Å and 2 Pb at 3.02 Å"}, "lowest_mixture_of_other_formulas": [{"formula": "PbBr2", "space_group": "Pnma", "share_of_atoms": 0.692, "formation_energy_eV_per_atom": -1.055, "structure_is_from": "the Materials Project"}, {"formula": "AgBr", "space_group": "Fm-3m", "share_of_atoms": 0.308, "formation_energy_eV_per_atom": -0.436, "structure_is_from": "the Materials Project"}], "energy_above_that_mixture_meV_per_atom": 44}, "notes_on_the_results": {"notes": ["Through its 4 Br, Ag shares corners with 9 Pb. Through its 6 Br, each Pb shares edges with 4 Pb, and corners with 6 Ag.", "The relaxed crystal is itself among the listed phases, one from Alexandria.", "No moments survive from a start with parallel spins.", "The band gap is indirect, from a point near k = (0, 0.72, 0) to the zone-boundary point k = (1, 0, 0). At their nearest, the two edges' k-points lie 0.20 Å⁻¹ apart. The least direct gap lies at the zone-boundary point k = (1, 0, 0). Here k is in the reciprocal axes of the conventional cell."], "on_the_method": {"known_error": "On compounds with a large volume per atom in our tests, it missed measured formation enthalpies by 0.06 eV per atom and volumes by 1.7% on average. Its competing phases and elements may have used any of our builds. Put on one zero, their energies agreed within 0.13 meV per atom in nine of ten, but about one magnetic run in fifty ended in another state."}}, "run_times": {"relaxation_and_ground_state": ["The learned potential PET-MAD, first guess at the structure, which DFT may not use (13 atoms): 13 s on 4 vCPUs (AMD EPYC).", "r²SCAN+rVV10 single point, 2 runs (13 atoms): 11 s (18 k-points) and 30 s (24 k-points, spin-polarised) on 4 vCPUs (Intel Xeon).", "r²SCAN+rVV10 single point (13 atoms, 105 k-points): 12 s on 16 vCPUs (Intel Xeon).", "r²SCAN+rVV10 relaxation (13 atoms, 24 k-points, 7 steps): 8 s on 16 vCPUs (AMD EPYC).", "r²SCAN+rVV10 single point with band energies, 2 runs (13 atoms, 24 k-points): 5 s (bands at 25 k-points) and 9 s (bands at 67 k-points) on 16 vCPUs (AMD EPYC).", "r²SCAN+rVV10 single point with band energies (13 atoms, 24 k-points, bands at 8 k-points): 12 s on 4 vCPUs (Intel Xeon).", "r²SCAN+rVV10+SOC single point with band energies, 2 runs (13 atoms, 18 k-points): 8 s (bands at 9 k-points) and 10 s (with a search for the band edges over many further k-points) on 16 vCPUs (AMD EPYC).", "Together these used 18 vCPU-minutes."]}}